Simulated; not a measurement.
{"formula": "CsCuInBr6", "space_group": "P1", "property": "magnetic ground state among collinear orders", "method": {"name": "r²SCAN+rVV10", "program": "dft", "known_error": "On insulators without a U in our tests, it told rightly whether a magnet has a net moment or is an antiferromagnet in 124 of 135, missed measured ordered moments by 0.4 μB on average, and gave an order to 9 of 22 that really have none. Its competing phases and elements may have used any of our builds. Put on one zero, their energies agreed within 0.13 meV per atom in nine of ten, but about one magnetic run in fifty ended in another state."}, "notes": ["The moments are spins alone, and a site's is that within a sphere whose radius is about 0.4 of its atom's shortest bond.", "A label such as Br2 counts that element's sites, in the structure's order.", "Without a U, the gap in r²SCAN+rVV10 of a compound with moments on an open d shell can be several times too narrow."], "caution": "Some of these results are doubtful; see the notes after them.", "values": {"magnetic_order": "antiferromagnetic", "kind_of_order_is_decided_in_this_method": true, "net_moment_μB_per_formula_unit": 0.0, "site_moments_μB": {"Cu": [0.48, -0.48], "Br2": [0.06, -0.06], "Br3": [0.1, -0.1], "Br5": [0.09, -0.09], "Br6": [0.07, -0.07]}, "list_of_orders": [{"order": "the ground state's order (spins opposed in none of the Cu–Cu pairs at 6.56 Å, all at 6.59 Å and none at 6.96 Å)", "energy_meV_per_magnetic_atom": -1.0}, {"order": "spins opposed in none of the Cu–Cu pairs at 6.56 Å, all at 6.59 Å and all at 6.96 Å", "energy_meV_per_magnetic_atom": -0.8}, {"order": "spins opposed in none of the Cu–Cu pairs at 6.56 Å, none at 6.59 Å and all at 6.96 Å", "energy_meV_per_magnetic_atom": -0.1}, {"order": "parallel spins", "energy_meV_per_magnetic_atom": 0}, {"order": "spins opposed in all of the Cu–Cu pairs at 6.56 Å, none at 6.59 Å and none at 6.96 Å", "energy_meV_per_magnetic_atom": 0.5}]}, "structure": {"cell": {"a": 6.59, "b": 6.556, "c": 6.962, "alpha": 93.75, "beta": 101.86, "gamma": 103.61}, "sites": [["Cs", "1a", 0, 0, 0], ["Cu", "1a", 0.1261, 0.7155, 0.5671], ["In", "1a", 0.5346, 0.4421, 0.4583], ["Br", "1a", 0.1939, 0.5466, 0.2527], ["Br", "1a", 0.3153, 0.1001, 0.6021], ["Br", "1a", 0.444, 0.6505, 0.7767], ["Br", "1a", 0.5793, 0.227, 0.1551], ["Br", "1a", 0.7996, 0.8157, 0.4186], ["Br", "1a", 0.9014, 0.4322, 0.7094]], "relaxed_in": "r²SCAN+rVV10", "starting_structure": "a calculated one from the Alexandria database"}, "ground_state": {"method": "r²SCAN+rVV10", "program": "dft", "energy_above_hull_meV_per_atom": 57}, "notes_on_the_results": {"notes": ["By their coarse meshes of k-points, the list's energies can be several meV off.", "The crystal's relaxation moved far from the starting structure.", "Spins are parallel out to 6.56 Å, and opposed in all of the Cu–Cu pairs at 6.59 Å and in none at 6.96 Å. The spins form alternating (100) layers, 6.2 Å apart. With its spins parallel, the net moment is 1.00 μB per formula unit, which counts the spin outside the spheres too.", "This is the lowest state found from 13 collinear starts. The list's distances and energies, per Cu, are from rougher runs with fewer k-points, on the structure relaxed from parallel spins. With the full k-points, and relaxed only where that promised a gain, this state lies 1.0 meV per Cu below parallel spins. Relaxing this order promised next to no gain, so its structure is the one to which the parallel start relaxed. The list leaves out further states, from +0.7 up."]}}